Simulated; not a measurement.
{"step": "Si3H8* + F* → SiH3SiH2SiH2* + HF*", "face": "PtSi(011)", "about": "Part of a network of reactions for the thermal atomic layer deposition of PtSi on itself. The slab was cut from the crystal at rev-vdW-DF2's lattice (a = 5.657, b = 3.626, c = 5.967 Å), and is 8.2 Å thick, with its lowest 50% of atoms held and Si outermost. In rev-vdW-DF2 it had the lowest surface energy of 37 endings of 9 low-index faces that aren't polar, each in its smallest cell, at chemical potentials midway between those of the film's equilibria with its two neighbouring solids. In rev-vdW-DF2's tests of this slab with Cl, CO and an adatom, a finer k-mesh than the energies' moved an energy of adsorption by up to 0.02 eV (1.4%), and more held layers by 0.11 eV (9.7%), where the percentages are of those energies' mean size.", "method": "Plane-wave PAW DFT in our DFT code. rev-vdW-DF2 made the structures and vibrations, from starts that learned potentials proposed, and r²SCAN+rVV10, optB88-vdW and RPBE are single points on those structures. optB88-vdW is close kin to rev-vdW-DF2, so their agreement shows little, and RPBE has no dispersion, so it binds large fragments too weakly. A star marks what is adsorbed. Each fragment is alone in its cell on a clean face, where a film that grows is crowded and rough. Energies are electronic, with no zero-point energy unless they say so. The slab is Pt48Si48, with its lowest 48 atoms held, in a cell of 1.58 nm² by 27.5 Å, with a dipole correction. Its k-mesh is 2×2 shifted for structures and 2×2 shifted for energies, which are extrapolated from a Gaussian smearing of 0.2 eV. Each energy had a search for lower electronic states. rev-vdW-DF2's also tested for a magnet, and the other methods have spin only where it found one. Wavenumbers are with the slab held still, so by the reduced mass the stretch of a bond to one of its atoms is too low, by up to about half where that atom is much the lighter. Reactants and products are each at their lowest found, and apart, from runs that aren't among those timed here. For a metal complex that any cycle doses, a whole silane, H2, O2, O3 and N2O, that is only among the forms in which it lands from the gas. Atoms count as bonded within 1.22 times the sum of their covalent radii plus 0.1 Å, and hollows of different stacking aren't told apart.", "search": "The learned potential PET-MAD began 18 scans and 40 guesses with the bonds half made, and refined the lowest, which it also tried at 24 other places. Another learned potential climbed from 32 copies of the lowest tops. DFT tried 2 of the lowest paths, and a lower one may exist. Moves between sites and conformers are taken to be faster than the step. One calculator jumped between all these structures, which is the likely cause of any warning on its trajectory's energy.", "known_errors": ["Against 15 barriers of small molecules on Ru, Rh, Ir and NiAl, derived from measurements (three are those of functionals that match molecular beams, one of them RPBE), the mean absolute error was 0.41 eV (46% of the mean size) in rev-vdW-DF2, 0.50 (55%) in r²SCAN+rVV10, 0.35 (39%) in optB88-vdW and 0.16 (18%) in RPBE. On average rev-vdW-DF2 put the 7 from the gas 0.56 eV (77%) too low, the 5 splittings on the surface 0.29 eV (31%) too low and the 3 recombinations 0.28 eV (22%) too high. In rev-vdW-DF2, 29 differences between them of over 0.2 eV (0.87 on average) were 58% off, and 86% had the right sign. So rev-vdW-DF2 missed our pass mark (0.2 eV and 25%, with differences under 50% off and 85% right in sign). RPBE met it. Trends between faces are barely tested. No measured case had a halogen, a precursor or a large ligand, or was on Mo or a silicide.", "A random 162 steps were searched again on PET-MAD alone, about three times as hard and from another seed. In rev-vdW-DF2 its top was over 0.1 eV lower (about 14% of a typical barrier) in 24, and that much higher in 11. Only 10 of the lower ones were converged saddles that lead to the products, and those were at most 0.5 eV lower.", "As a test of the program alone, VASP made r²SCAN+rVV10 single points on the same structures for 1099 steps of smaller fragments without spin. Its barriers differed from our DFT code's by a mean 0.004 eV (0.6% of their mean size), and by at most 0.03."], "outcome": "On the lowest proposed path DFT couldn't converge this step's saddle, so the barrier is only an estimate, which may be too high or too low. The top is no stationary point: DFT relaxed it with its reacting coordinates held where PET-MAD's path was highest, and with springs on any other bond within the adsorbate that was about to part. ", "reaction_energy_eV": {"rev-vdW-DF2": 0.84, "r²SCAN+rVV10": 0.91, "optB88-vdW": 0.92, "RPBE": 0.81, "range": "0.11 eV, 13% of their mean size (0.08 eV without RPBE)", "signs": "agree"}, "in_rev-vdW-DF2": {"apart": {"Si3H8*": "no bond to the slab", "F*": "F to 1 Si", "HF*": "no bond to the slab", "SiH3SiH2SiH2*": "Si to 1 Si"}, "at_the_top": {"bonds_to_the_slab_Å": {"Si8–Si(s)": [2.46], "F12–Si(s)": [1.82]}, "own_bonds_Å": {"Si1–H2": 1.49, "Si1–H3": 1.49, "Si1–H4": 1.49, "Si1–Si5": 2.36, "Si5–H6": 1.5, "Si5–H7": 1.5, "Si5–Si8": 2.35, "Si8–H9": 1.51, "Si8–H10": 1.49, "H11–F12": 1.21}, "bader_charge_e": -0.34, "bader_charges_e": {"Si1": 2.01, "Si5": 1.31, "Si8": 1.14, "F12": -0.78}, "work_function_eV": {"clean": 5.07, "with_it": 4.65}, "largest_move_of_a_slab_atom_Å": 0.2}}, "notes": ["Si3H8* is taken as it lands from the gas, with no full bond from its Si to the slab. A form with one may be much lower, and may be the one in which it lands on another face."], "run_times": ["a search for a fragment's poses with the learned potential PET-MAD (107 atoms): 632 s on 16 vCPUs (AMD EPYC).", "a search for a step's saddles with the learned potential PET-MAD (108 atoms): 2,860 s on 16 vCPUs (AMD EPYC).", "rev-vdW-DF2 search for a saddle and its ends in our DFT code, with the learned potential PET-MAD choosing the steps, 2 runs (108 atoms): 1,001 to 6,022 s each on 16 vCPUs (AMD EPYC).", "rev-vdW-DF2 relaxation of a slab in our DFT code (96 atoms): 43 s on 16 vCPUs (AMD EPYC).", "rev-vdW-DF2 single point on a slab in our DFT code, with a search for lower electronic states, 3 runs (96 to 108 atoms): 36 to 480 s each on 16 vCPUs (AMD EPYC, Intel Xeon).", "r²SCAN+rVV10 single point on a slab in our DFT code, with a search for lower electronic states, 2 runs (96 to 108 atoms): 139 to 251 s each on 16 vCPUs (AMD EPYC, Intel Xeon).", "optB88-vdW single point on a slab in our DFT code, with a search for lower electronic states, 2 runs (96 to 108 atoms): 39 to 45 s each on 16 vCPUs (AMD EPYC).", "RPBE single point on a slab in our DFT code, with a search for lower electronic states, 2 runs (96 to 108 atoms): 25 to 42 s each on 16 vCPUs (AMD EPYC).", "searches for saddles and their ends with a learned potential, and not DFT (108 atoms): 44 s on one shared H100.", "rev-vdW-DF2 force constants of an adsorbate by finite differences in our DFT code, 2 runs (108 atoms): 690 to 692 s each on 16 vCPUs (AMD EPYC)."]}